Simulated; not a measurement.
{"formula": "ZrCl3", "space_group": "P6_3/mcm", "property": "optical response and colour of a metal", "method": {"name": "r²SCAN+rVV10", "program": "dft", "known_error": "In our tests on 21 metals, its reflectance near 633 nm missed the measured one by 4 percentage points in the median, but by 19 to 28 in copper, TiN and AuAl₂, and in an earlier test by 38 in VN."}, "notes": ["The spectrum is that of independent particles, without local fields or spin–orbit coupling. The free electrons' damping isn't calculated, but taken as 0.1 eV. The transitions between bands are smeared by 0.1 eV, and their lifetimes, which would smooth peaks and dips, are left out.", "A reflectance is a flat surface's at normal incidence, and the colour is that of its mirror reflection in daylight. They and ε are means over polarisations. The film is free-standing and has that mean ε, and the sunlight is AM1.5G. The sphere is far smaller than the wavelength, and a value for a range is a mean over photon energy. The dip is the lowest clear local minimum from 390 to 750 nm, and its place is only rough.", "The lowest plasmon is taken as the first energy at which ε₁ rises through zero with an ε₂ under 2, or under 5 if that zero is sharp. The strongest peak of energy loss can lie far higher.", "The remaining notes are on the crystal's structure and ground state.", "Without a U, r²SCAN+rVV10 can turn an insulating oxide or halide with moments into a metal.", "r²SCAN+rVV10 can give a metal moments that are too large, or that the real one lacks, and can choose the wrong order."], "values": {"unscreened_plasma_energy_of_free_electrons_eV": 2.79, "least_unscreened_plasma_energy_over_polarisations_eV": 0.14, "polarisation_of_plasmon_and_onset": "along c", "lowest_plasmon_eV": 2.42, "interband_onset_eV": 0.38, "width_of_clear_window_above_plasmon_eV": 2.51, "reflectance_percent": {"450 nm": 8, "550 nm": 32, "633 nm": 36, "650 nm": 37}, "permittivity_at_633_nm": {"ε1": 1.9, "ε2": 0.13}, "dip_in_reflectance": {"wavelength_nm": 450, "reflectance_percent": 8}, "interband_ε2": {"0.5 eV": 0.6, "0.75 eV": 0.24, "1 eV": 0.11, "1.25 eV": 0.07, "1.5 eV": 0.05, "2 eV": 0.03, "3 eV": 0.13, "5 eV": 6.3}, "colour_CIELAB": {"L*": 61, "a*": 1, "b*": 44, "C*": 44}, "sunlight_absorbed_by_an_opaque_piece_percent": 69, "daylight_through_a_10_nm_film_percent": 98, "width_of_hyperbolic_range_eV": 2.06, "absorption_of_a_small_sphere_in_water_um2_per_um3": {"400 to 700 nm": 11, "700 to 1350 nm": 11}, "mean_interband_ε2_from_800_to_2500_nm": 0.18}, "structure": {"cell": {"a": 6.343, "c": 6.018}, "sites": [["Zr", "2b", 0, 0, 0], ["Cl", "6g", 0.3236, 0, 0.25]], "relaxed_in": "r²SCAN+rVV10", "starting_structure": "a calculated one from the Materials Project"}, "ground_state": {"method": "r²SCAN+rVV10", "program": "dft", "energy_above_hull_meV_per_atom": 9, "magnetic_order": "ferromagnetic", "kind_of_order_is_decided_in_this_method": false}, "notes_on_the_results": {"notes": ["The free electrons' plasma energy is 2.79 eV (0.1 across c and 4.8 along c). The plasmon is given for light polarised along c, where the crystal conducts best. With the transitions between bands, the lowest plasmon lies at 2.42 eV, where that polarisation's ε₁ rises through zero and ε₂, with the free electrons' part, is 0.18. By axis, the lowest plasmons are: none under 8 eV across c and 2.42 eV along c.", "Up to 8 eV, the mean ε₂ of the transitions between bands has local peaks of 0.59 at 0.5 eV and 5.9 at 5.0 eV. For light polarised along c, the ε₂ of the transitions between bands first reaches 1 at 0.38 eV. It stays under 1 from the plasmon up to 4.93 eV, which is a clear window of 2.51 eV.", "At 633 nm, by axis, ε is 3.9 + 0.03i across c and −2.2 + 0.33i along c. Depending on the polarisation, it reflects 11% across c and 87% along c, a contrast of 76 points.", "Between 0.5 and 5 eV, a small sphere of it in water absorbs with its most prominent peak at 1.78 eV, where its cross-section for each volume is 145 μm² per μm³ and ε is −3.5 + 0.44i for the polarisation that absorbs most. The sphere's plasmon needs ε₁ near −3.5 and a small ε₂.", "From 0.3 eV, the lowest energy that is looked at, to 2.36 eV the crystal is hyperbolic: ε₁ is negative for one polarisation and positive for another, and in both larger in size than ε₂. The loss matters least at 1.42 eV, where ε is 3.8 + 0.05i across c and −7.8 + 0.86i along c. Its upper end is set by the negative ε₁, and just beyond it ε is −0.18 + 0.19i along c.", "These are the figures of the magnetic order that is given, and can change much with that order. The plasma energy and colour can be far off if the moments are false. Local fields would change ε most for light polarised perpendicular to its chains. Its free electrons move almost only along one direction. Such a metal often opens a gap by a Peierls distortion, which needs a larger cell or less symmetry than the relaxation allows.", "The remaining notes are on the crystal's structure and ground state.", "Another structure of this formula, one from the Materials Project in space group P-1, lies 5 meV per atom below the crystal."]}, "run_times": {"this_property": ["r²SCAN+rVV10 single point with independent-particle optics (8 atoms, 8×8×8 k-mesh, 68 empty bands, spin-polarised): 9.8 min on 16 vCPUs (AMD EPYC)."]}}